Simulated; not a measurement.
{"formula": "CaLa2PtO6", "space_group": "P2_1/c", "property": "effective masses", "method": {"name": "r²SCAN without spin–orbit coupling or phonons, as the bare bands' conductivity masses, averaged over each edge's carriers at 300 K", "program": "The DFT code and BoltzTraP2 26.3.1", "known_error": "We have no test on the edges of a gap that may lie between d levels, whose masses depend strongly on the functional."}, "notes": ["A carrier's mass is the harmonic mean over directions.", "The distance to the next band is the least at one k-point, among the states within 0.1 eV of the edge.", "Spin–orbit coupling on its heavy atoms can change the masses markedly.", "Coordinates of k are in the reciprocal axes of the conventional cell.", "The remaining notes are on the crystal's structure and ground state.", "In our tests on compounds of Rh, Ir, Pd, Pt or Au with oxygen or a halogen, the gap in r²SCAN was typically 30 to 50% narrower than HSE06's, which may itself be too wide."], "caution": "Some of these results are doubtful; see the notes after them.", "values": {"electron_mass_mₑ": 2.4, "electron_masses_by_direction_mₑ": {"along b": 1.9, "at 4° from the normal to the bc plane": 2.7, "at 4° from c": 2.9}, "electron_density_of_states_mass_mₑ": 5.1, "effective_density_of_conduction_states_at_300_K_per_cm3": 2.8e+20, "conduction_bottom_at": "zone-boundary point k = (0.5, 0.5, −0.5)", "distance_to_the_next_conduction_band_eV": 0.0, "hole_mass_mₑ": 2.9, "hole_masses_by_direction_mₑ": {"along b": 2.3, "at 10° from c": 3.0, "at 10° from the normal to the bc plane": 3.6}, "hole_density_of_states_mass_mₑ": 5.4, "effective_density_of_valence_states_at_300_K_per_cm3": 3.1e+20, "valence_top_at": "zone-boundary point k = (0.5, 0, 0)", "distance_to_the_next_valence_band_eV": 0.0}, "structure": {"cell": {"a": 5.689, "b": 5.939, "c": 9.909, "beta": 124.52}, "sites": [["Ca", "2a", 0, 0, 0], ["La", "4e", 0.266, 0.0572, 0.7491], ["Pt", "2d", 0.5, 0, 0.5], ["O", "4e", 0.1575, 0.0417, 0.2663], ["O", "4e", 0.2646, 0.6872, 0.0532], ["O", "4e", 0.3801, 0.2154, 0.0605]], "relaxed_in": "r²SCAN", "starting_structure": "a calculated one from the Alexandria database"}, "ground_state": {"method": "r²SCAN", "program": "dft", "energy_above_hull_meV_per_atom": 0, "magnetic_order": "none"}, "notes_on_the_results": {"notes": ["Two bands meet at the conduction bottom.", "HSE06 puts the valence top at zone-boundary point k = (0.5, 0.5, −0.5), so the holes' masses may differ from these."]}, "run_times": {"this_property": ["r²SCAN single point with band energies, 5 runs (20 atoms, 36 k-points): from 10 s (bands at 63 k-points) to 26 s (bands at 320 k-points) on 16 vCPUs (AMD EPYC), summing to 1.7 min.", "BoltzTraP2, band interpolation and Boltzmann transport (20 atoms, 10 bands, 563 irreducible k-points): 9 s on 4 vCPUs (AMD EPYC).", "Together these used 28 vCPU-minutes."]}}